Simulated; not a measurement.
{"series": "Responses to fields and strains: AlN with 8 Ca on cation sites and 8 Ti on cation sites, in a cell of 48 formula units, as a film", "what_changes": "the strain", "about": "These values are gathered from the members' own records, and the series may have further members that aren't given here. A pair of members is compared in the methods that have both. The methods disagree on it if two put it in opposite orders, each by more than any stated margin, and it's otherwise too close to tell if one is within that margin. Signs are counted likewise. A percentage is null where the mean size is within the margin. Agreement between methods doesn't show that they're right.", "quantities": [{"quantity": "the wurtzite phase's static permittivity along c", "methods_and_checks": ["DFT, for one domain at 0 K, from structures that the learned potential PET-MAD proposed. Each functional has its own relaxations. Against measurements, the static permittivity of stress-free cells in r²SCAN+rVV10 had errors of −35 to +15% (9 values) in AlN and its alloys."], "members": [{"member": "-3%", "r²SCAN+rVV10": 11.92, "r²SCAN": 12.06, "PBEsol": 12.73, "LDA": 12.43}, {"member": "-2%", "r²SCAN+rVV10": 12.16, "r²SCAN": 12.35, "PBEsol": 12.97, "LDA": 12.62}, {"member": "-1%", "r²SCAN+rVV10": 12.43, "r²SCAN": 12.69, "PBEsol": 13.26, "LDA": 12.88}, {"member": "0%", "r²SCAN+rVV10": 12.68, "r²SCAN": 12.95, "PBEsol": 13.55, "LDA": 13.15}, {"member": "1%", "r²SCAN+rVV10": 12.86, "r²SCAN": 13.09, "PBEsol": 13.82, "LDA": 13.44}, {"member": "2%", "r²SCAN+rVV10": 13.05, "r²SCAN": 13.2, "PBEsol": 14.12, "LDA": 13.78}, {"member": "3%", "r²SCAN+rVV10": 13.3, "r²SCAN": 13.37, "PBEsol": 14.52, "LDA": 14.25}], "agreement": {"margin": 0.05, "all methods": {"on_each_member's_sign": {"agree": 7, "disagree": 0}, "on_each_pair's_order": {"agree": 21, "disagree": 0}}, "r²SCAN against r²SCAN+rVV10": {"on_each_member's_sign": {"agree": 7, "disagree": 0}, "on_each_pair's_order": {"agree": 21, "disagree": 0}, "mean_difference": 0.187, "mean_absolute_difference_as_percent_of_the_mean_size": 1.5, "mean_absolute_difference_in_changes_between_members_as_percent_of_their_mean_size": 14.5}, "PBEsol against r²SCAN+rVV10": {"on_each_member's_sign": {"agree": 7, "disagree": 0}, "on_each_pair's_order": {"agree": 21, "disagree": 0}, "mean_difference": 0.939, "mean_absolute_difference_as_percent_of_the_mean_size": 7.4, "mean_absolute_difference_in_changes_between_members_as_percent_of_their_mean_size": 29.6}, "LDA against r²SCAN+rVV10": {"on_each_member's_sign": {"agree": 7, "disagree": 0}, "on_each_pair's_order": {"agree": 21, "disagree": 0}, "mean_difference": 0.593, "mean_absolute_difference_as_percent_of_the_mean_size": 4.7, "mean_absolute_difference_in_changes_between_members_as_percent_of_their_mean_size": 33.9}}}, {"quantity": "the wurtzite phase's e33, in C/m²", "methods_and_checks": ["DFT, for one domain at 0 K, from structures that the learned potential PET-MAD proposed. Each functional has its own relaxations. Against measurements, the constants e of stress-free cells in r²SCAN+rVV10 had errors of −13 to +24% (14 values) in AlN and its alloys."], "members": [{"member": "-3%", "r²SCAN+rVV10": 0.95, "r²SCAN": 0.86, "PBEsol": 1.02, "LDA": 1.12}, {"member": "-2%", "r²SCAN+rVV10": 1.13, "r²SCAN": 1.04, "PBEsol": 1.21, "LDA": 1.33}, {"member": "-1%", "r²SCAN+rVV10": 1.3, "r²SCAN": 1.2, "PBEsol": 1.41, "LDA": 1.53}, {"member": "0%", "r²SCAN+rVV10": 1.49, "r²SCAN": 1.37, "PBEsol": 1.62, "LDA": 1.75}, {"member": "1%", "r²SCAN+rVV10": 1.7, "r²SCAN": 1.59, "PBEsol": 1.85, "LDA": 1.99}, {"member": "2%", "r²SCAN+rVV10": 1.94, "r²SCAN": 1.83, "PBEsol": 2.11, "LDA": 2.27}, {"member": "3%", "r²SCAN+rVV10": 2.21, "r²SCAN": 2.1, "PBEsol": 2.43, "LDA": 2.6}], "agreement": {"margin": 0.015, "all methods": {"on_each_member's_sign": {"agree": 7, "disagree": 0}, "on_each_pair's_order": {"agree": 21, "disagree": 0}}, "r²SCAN against r²SCAN+rVV10": {"on_each_member's_sign": {"agree": 7, "disagree": 0}, "on_each_pair's_order": {"agree": 21, "disagree": 0}, "mean_difference": -0.104, "mean_absolute_difference_as_percent_of_the_mean_size": 6.8, "mean_absolute_difference_in_changes_between_members_as_percent_of_their_mean_size": 2.4}, "PBEsol against r²SCAN+rVV10": {"on_each_member's_sign": {"agree": 7, "disagree": 0}, "on_each_pair's_order": {"agree": 21, "disagree": 0}, "mean_difference": 0.133, "mean_absolute_difference_as_percent_of_the_mean_size": 8.7, "mean_absolute_difference_in_changes_between_members_as_percent_of_their_mean_size": 11.6}, "LDA against r²SCAN+rVV10": {"on_each_member's_sign": {"agree": 7, "disagree": 0}, "on_each_pair's_order": {"agree": 21, "disagree": 0}, "mean_difference": 0.267, "mean_absolute_difference_as_percent_of_the_mean_size": 17.4, "mean_absolute_difference_in_changes_between_members_as_percent_of_their_mean_size": 16.9}}}, {"quantity": "the wurtzite phase's d33 with its plane clamped, in pm/V", "methods_and_checks": ["DFT, for one domain at 0 K, from structures that the learned potential PET-MAD proposed. Each functional has its own relaxations. Against measurements, the constants d of stress-free cells in r²SCAN+rVV10 had errors of −22 to +28% (9 values) in AlN and its alloys."], "members": [{"member": "-3%", "r²SCAN+rVV10": 3.11, "r²SCAN": 2.86, "PBEsol": 3.57, "LDA": 3.77}, {"member": "-2%", "r²SCAN+rVV10": 3.99, "r²SCAN": 3.68, "PBEsol": 4.62, "LDA": 4.84}, {"member": "-1%", "r²SCAN+rVV10": 4.97, "r²SCAN": 4.58, "PBEsol": 5.83, "LDA": 6.1}, {"member": "0%", "r²SCAN+rVV10": 6.12, "r²SCAN": 5.67, "PBEsol": 7.28, "LDA": 7.59}, {"member": "1%", "r²SCAN+rVV10": 7.57, "r²SCAN": 7.07, "PBEsol": 9.12, "LDA": 9.5}, {"member": "2%", "r²SCAN+rVV10": 9.43, "r²SCAN": 8.88, "PBEsol": 11.55, "LDA": 12.06}, {"member": "3%", "r²SCAN+rVV10": 11.88, "r²SCAN": 11.19, "PBEsol": 15.01, "LDA": 15.79}], "agreement": {"margin": 0.05, "all methods": {"on_each_member's_sign": {"agree": 7, "disagree": 0}, "on_each_pair's_order": {"agree": 21, "disagree": 0}}, "r²SCAN against r²SCAN+rVV10": {"on_each_member's_sign": {"agree": 7, "disagree": 0}, "on_each_pair's_order": {"agree": 21, "disagree": 0}, "mean_difference": -0.449, "mean_absolute_difference_as_percent_of_the_mean_size": 6.7, "mean_absolute_difference_in_changes_between_members_as_percent_of_their_mean_size": 4.8}, "PBEsol against r²SCAN+rVV10": {"on_each_member's_sign": {"agree": 7, "disagree": 0}, "on_each_pair's_order": {"agree": 21, "disagree": 0}, "mean_difference": 1.42, "mean_absolute_difference_as_percent_of_the_mean_size": 21.1, "mean_absolute_difference_in_changes_between_members_as_percent_of_their_mean_size": 29.4}, "LDA against r²SCAN+rVV10": {"on_each_member's_sign": {"agree": 7, "disagree": 0}, "on_each_pair's_order": {"agree": 21, "disagree": 0}, "mean_difference": 1.8, "mean_absolute_difference_as_percent_of_the_mean_size": 26.7, "mean_absolute_difference_in_changes_between_members_as_percent_of_their_mean_size": 35.5}}}, {"quantity": "the wurtzite phase's thickness coupling kt², in %", "methods_and_checks": ["DFT, for one domain at 0 K, from structures that the learned potential PET-MAD proposed. Each functional has its own relaxations. Against measurements, the coupling of stress-free cells in r²SCAN+rVV10 had errors of −4 to +94% (7 values) in AlN and its alloys."], "members": [{"member": "-3%", "r²SCAN+rVV10": 2.7, "r²SCAN": 2.3, "PBEsol": 3.1, "LDA": 3.7}, {"member": "-2%", "r²SCAN+rVV10": 4.0, "r²SCAN": 3.4, "PBEsol": 4.7, "LDA": 5.4}, {"member": "-1%", "r²SCAN+rVV10": 5.6, "r²SCAN": 4.7, "PBEsol": 6.5, "LDA": 7.6}, {"member": "0%", "r²SCAN+rVV10": 7.5, "r²SCAN": 6.4, "PBEsol": 8.9, "LDA": 10.2}, {"member": "1%", "r²SCAN+rVV10": 10.1, "r²SCAN": 8.8, "PBEsol": 12.1, "LDA": 13.7}, {"member": "2%", "r²SCAN+rVV10": 13.7, "r²SCAN": 12.2, "PBEsol": 16.3, "LDA": 18.3}, {"member": "3%", "r²SCAN+rVV10": 18.2, "r²SCAN": 16.6, "PBEsol": 22.1, "LDA": 24.6}], "agreement": {"margin": 0.15, "all methods": {"on_each_member's_sign": {"agree": 7, "disagree": 0}, "on_each_pair's_order": {"agree": 21, "disagree": 0}}, "r²SCAN against r²SCAN+rVV10": {"on_each_member's_sign": {"agree": 7, "disagree": 0}, "on_each_pair's_order": {"agree": 21, "disagree": 0}, "mean_difference": -1.06, "mean_absolute_difference_as_percent_of_the_mean_size": 12.0, "mean_absolute_difference_in_changes_between_members_as_percent_of_their_mean_size": 8.2}, "PBEsol against r²SCAN+rVV10": {"on_each_member's_sign": {"agree": 7, "disagree": 0}, "on_each_pair's_order": {"agree": 21, "disagree": 0}, "mean_difference": 1.7, "mean_absolute_difference_as_percent_of_the_mean_size": 19.3, "mean_absolute_difference_in_changes_between_members_as_percent_of_their_mean_size": 21.9}, "LDA against r²SCAN+rVV10": {"on_each_member's_sign": {"agree": 7, "disagree": 0}, "on_each_pair's_order": {"agree": 21, "disagree": 0}, "mean_difference": 3.1, "mean_absolute_difference_as_percent_of_the_mean_size": 35.1, "mean_absolute_difference_in_changes_between_members_as_percent_of_their_mean_size": 34.4}}}, {"quantity": "the wurtzite phase's C33, in GPa", "methods_and_checks": ["DFT, for one domain at 0 K, from structures that the learned potential PET-MAD proposed. Each functional has its own relaxations. Against measurements, the stiffness of stress-free cells in r²SCAN+rVV10 had errors of −16 to +14% (19 values) in AlN and its alloys."], "members": [{"member": "-3%", "r²SCAN+rVV10": 305.0, "r²SCAN": 303.0, "PBEsol": 284.0, "LDA": 297.0}, {"member": "-2%", "r²SCAN+rVV10": 283.0, "r²SCAN": 281.0, "PBEsol": 263.0, "LDA": 274.0}, {"member": "-1%", "r²SCAN+rVV10": 262.0, "r²SCAN": 261.0, "PBEsol": 242.0, "LDA": 251.0}, {"member": "0%", "r²SCAN+rVV10": 243.0, "r²SCAN": 242.0, "PBEsol": 222.0, "LDA": 230.0}, {"member": "1%", "r²SCAN+rVV10": 224.0, "r²SCAN": 224.0, "PBEsol": 203.0, "LDA": 209.0}, {"member": "2%", "r²SCAN+rVV10": 205.0, "r²SCAN": 206.0, "PBEsol": 183.0, "LDA": 188.0}, {"member": "3%", "r²SCAN+rVV10": 186.0, "r²SCAN": 188.0, "PBEsol": 162.0, "LDA": 165.0}], "agreement": {"margin": 1.5, "all methods": {"on_each_member's_sign": {"agree": 7, "disagree": 0}, "on_each_pair's_order": {"agree": 21, "disagree": 0}}, "r²SCAN against r²SCAN+rVV10": {"on_each_member's_sign": {"agree": 7, "disagree": 0}, "on_each_pair's_order": {"agree": 21, "disagree": 0}, "mean_difference": -0.429, "mean_absolute_difference_as_percent_of_the_mean_size": 0.5, "mean_absolute_difference_in_changes_between_members_as_percent_of_their_mean_size": 3.4}, "PBEsol against r²SCAN+rVV10": {"on_each_member's_sign": {"agree": 7, "disagree": 0}, "on_each_pair's_order": {"agree": 21, "disagree": 0}, "mean_difference": -21.3, "mean_absolute_difference_as_percent_of_the_mean_size": 8.7, "mean_absolute_difference_in_changes_between_members_as_percent_of_their_mean_size": 2.9}, "LDA against r²SCAN+rVV10": {"on_each_member's_sign": {"agree": 7, "disagree": 0}, "on_each_pair's_order": {"agree": 21, "disagree": 0}, "mean_difference": -13.4, "mean_absolute_difference_as_percent_of_the_mean_size": 5.5, "mean_absolute_difference_in_changes_between_members_as_percent_of_their_mean_size": 10.7}}}]}